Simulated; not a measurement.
{"formula": "BaCa(SO4)2", "space_group": "P-3m1", "property": "band gap under pressure", "method": {"name": "r²SCAN, from cells of slightly less and more volume with the shape and atoms relaxed, at 0 K", "program": "dft", "known_error": "In our tests of r²SCAN on nine mostly stiff crystals without moments, the gap's dE/d ln V was on average 1.0 eV from the measured one and its dE/dP 7 meV per GPa, though a soft crystal's error per GPa can be many times that."}, "notes": ["The remaining notes are on the crystal's structure and ground state.", "The gap in r²SCAN is typically 20 to 30% too narrow, by our tests."], "structure": {"cell": {"a": 5.333, "c": 7.754}, "sites": [["Ba", "1a", 0, 0, 0], ["Ca", "1b", 0, 0, 0.5], ["S", "2d", "1/3", "2/3", 0.2331], ["O", "2d", "1/3", "2/3", 0.0427], ["O", "6i", 0.1823, 0.8177, 0.2961]], "relaxed_in": "r²SCAN", "starting_structure": "a calculated one from the Alexandria database"}, "values": {"gap_slope_with_pressure_meV_per_GPa": 30.1, "gap_slope_with_log_volume_eV": -1.72, "least_direct_gap_slope_with_log_volume_eV": -1.72, "hydrostatic_bulk_modulus_GPa": 57.4}, "ground_state": {"method": "r²SCAN", "program": "dft", "energy_above_hull_meV_per_atom": 37, "band_gap_eV": 6.0, "magnetic_order": "none"}, "notes_on_the_results": {"notes": ["With 2% less and more volume (steps of 0.02 in ln V), and the shape and atoms relaxed, the pressure changes by +1.21 and −1.09 GPa, which is a bulk modulus of 57.4 GPa. Each 1% of volume changes a by 0.27% and c by 0.47%.", "The r²SCAN gap changes by +33 meV when squeezed and by −36 meV when stretched, so dE/d ln V is −1.72 eV and dE/dP is 30.1 meV per GPa.", "The gap stays direct, so the least direct gap has nearly the same slope."]}, "run_times": {"this_property": ["r²SCAN relaxation in a fixed cell, 5 runs (12 atoms, 240 k-points): from 7 s (2 steps) to 12 s (5 steps) on 16 vCPUs (AMD EPYC), summing to 44 s.", "r²SCAN single point with band energies, 3 runs (12 atoms, 75 k-points, bands at 24 k-points): 6 to 7 s each on 4 vCPUs (AMD EPYC), summing to 20 s.", "Together these used 13 vCPU-minutes."]}}